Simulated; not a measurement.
{"material": "amorphous Ta₄₃Hf₃₂Zr₂₅ oxide", "family": "amorphous high-κ oxides", "design": {"base": "Ta", "second": "Zr", "second_percent": 25, "third": "Hf", "third_percent": 32, "fourth": null, "fourth_percent": 0, "nitrogen": 0}, "nominal_atomic_percent": {"Hf": 9.95, "O": 68.9, "Ta": 13.37, "Zr": 7.78}, "method": "One cell of this glass, which learned potentials quenched from the melt and DFT then relaxed. One cell's values scatter about the glass's. Springs kept the hot anions from pairing. So fast a quench leaves more disorder than a real glass has, and the composition may really crystallise or unmix. VASP then calculated the cells in r²SCAN+rVV10 at one k-point, without spin. A cell counts as relaxed if no force is over 0.15 eV/Å. A learned potential proposes how the ions follow a strain or a field, and directions in which it slides are pinned. That can leave one cell's modulus a fifth too high. The moduli are Voigt's averages, an upper bound. Neighbours are counted within 1.32 times the cation's usual distance to its three nearest anions, and their means are over the cations. The mean bond length averages each kind of bond's median. The formation energy is from the elements' crystals and molecules, whose runs had their own cutoff and k-meshes, with no correction. The electrons' responses are plain r²SCAN's. The spectrum is of independent electrons on a finer mesh, with the empty bands raised by HSE06's shift. Tauc's line is fitted where α is 30,000 to 200,000 per cm, and no gap is given where it ends well below the cells' lowest transitions. The index is at 633 nm, from ε∞ in a finite field, with that spectrum's dispersion.", "check_against_measurements": {"summary": "Against measurements on dense films and bulk glasses of oxides and oxynitrides, this method's mean error, and its root-mean-square error in a change, were: density 1% low and 5% (45 cases); Young's modulus 18% low and 21% (29 cases); index 1% high and 3% (34 cases); dielectric constant κ 3% low and 37% (76 cases); Tauc gap 13% low and 23% (31 cases, and 1 with no value). Over amorphous materials of all sorts, they were 1% high and 2% for 50 bond lengths, and 1% high and 13% for 53 coordination numbers. No formation energy or thermal conductivity was compared.", "properties": {"density": {"bar": "met", "least_change_taken_as_resolved": "12%"}, "Young's modulus": {"bar": "missed, with an error in a change of 21% (23% among films), against a bar of 11% and 64% for predicting no change", "least_change_taken_as_resolved": "26%"}, "refractive index": {"bar": "missed, with an error in a change of 4.1% among films, against a bar of 3.5% and 19% for predicting no change", "least_change_taken_as_resolved": "7%"}, "dielectric constant κ": {"bar": "missed, with an error in a change of 37% (45% among films), against a bar of 15% and 90% for predicting no change", "least_change_taken_as_resolved": "57%"}, "Tauc gap": {"bar": "missed, with an error in a change of 23%, against a bar of 9% and 39% for predicting no change", "least_change_taken_as_resolved": "26%"}, "mean bond length": {"bar": "missed, with an error in a change of 2.7% among films, against a bar of 2% and 22% for predicting no change", "least_change_taken_as_resolved": "4%"}, "mean coordination number": {"bar": "missed, with an error in a change of 13% (15% among films), against a bar of 10% and 69% for predicting no change", "least_change_taken_as_resolved": "17%"}}}, "atoms_in_the_cell": {"Hf": 10, "O": 69, "Ta": 14, "Zr": 7}, "density_g_per_cm3": 7.956, "youngs_modulus_gpa": 130.493, "mean_coordination": 6.161, "mean_bond_length_angstrom": 2.045, "formation_energy_ev_per_atom": -3.384, "bulk_modulus_gpa": 115.734, "shear_modulus_gpa": 49.728, "failures": [], "structure_from_the_learned_potential": {"cubic_cell_side_angstrom": 10.889, "positions_angstrom": {"Hf": [[10.793, 6.747, 8.369], [7.738, 2.493, 4.761], [8.555, 1.469, 10.472], [7.642, 6.536, 9.132], [4.632, 5.075, 5.0], [0.184, 9.636, 10.847], [0.077, 3.603, 10.657], [10.678, 3.361, 3.563], [0.907, 5.77, 5.358], [2.795, 4.549, 7.929]], "O": [[4.722, 4.483, 7.058], [2.71, 2.382, 6.753], [10.1, 4.35, 1.612], [5.658, 7.046, 8.717], [5.769, 10.206, 2.092], [0.527, 5.604, 10.149], [4.148, 5.39, 3.039], [8.774, 4.271, 4.067], [8.059, 7.741, 5.382], [6.742, 2.489, 0.189], [5.353, 5.656, 0.499], [9.177, 9.836, 6.854], [7.957, 0.548, 5.482], [7.349, 0.493, 9.031], [6.107, 6.395, 4.247], [0.861, 5.12, 7.43], [9.501, 9.163, 1.231], [7.255, 5.734, 7.069], [10.689, 1.676, 7.286], [9.049, 7.811, 8.311], [3.832, 3.968, 9.595], [1.232, 3.111, 8.846], [1.287, 4.807, 3.486], [3.364, 8.388, 7.148], [6.679, 9.641, 7.307], [3.819, 3.323, 4.349], [0.157, 9.896, 4.673], [0.921, 7.891, 1.233], [6.666, 2.104, 3.198], [2.865, 5.576, 5.91], [7.677, 0.369, 1.079], [8.62, 6.273, 0.042], [9.563, 10.524, 9.767], [1.321, 10.647, 7.063], [9.717, 5.78, 5.925], [0.88, 10.374, 1.795], [9.473, 2.934, 9.423], [7.414, 8.584, 9.967], [0.199, 3.724, 5.472], [10.298, 1.827, 0.687], [4.579, 3.171, 1.327], [1.438, 2.186, 2.893], [6.754, 4.619, 9.261], [8.238, 9.678, 3.591], [5.766, 9.284, 4.844], [3.345, 8.051, 10.625], [0.708, 7.526, 6.688], [9.562, 7.01, 2.993], [6.554, 4.219, 5.317], [0.709, 8.195, 9.59], [1.833, 3.033, 0.596], [5.75, 2.483, 8.653], [2.77, 6.34, 8.917], [8.244, 3.123, 6.816], [1.269, 0.429, 10.158], [5.84, 2.076, 6.148], [4.381, 0.748, 3.822], [7.037, 7.715, 1.797], [3.469, 0.789, 1.318], [4.799, 9.741, 9.212], [1.161, 7.478, 4.221], [2.834, 9.483, 4.245], [4.484, 7.994, 2.539], [2.554, 5.511, 1.082], [9.693, 1.766, 4.307], [4.161, 0.114, 6.486], [7.157, 5.136, 2.223], [9.356, 5.311, 8.521], [3.457, 1.076, 8.875]], "Ta": [[4.124, 1.697, 5.474], [1.926, 6.812, 10.876], [5.601, 6.453, 2.271], [8.195, 9.633, 8.675], [1.695, 1.138, 1.214], [5.374, 3.915, 10.571], [8.822, 5.771, 1.785], [7.956, 5.821, 5.303], [4.117, 8.015, 8.84], [4.529, 9.629, 3.534], [1.763, 1.263, 8.239], [6.478, 3.767, 7.466], [7.736, 9.487, 1.846], [7.544, 9.53, 5.573]], "Zr": [[2.79, 3.934, 2.374], [10.165, 0.403, 5.83], [1.844, 8.986, 5.949], [5.318, 0.424, 8.173], [10.171, 3.7, 7.447], [0.072, 8.588, 3.043], [5.712, 1.389, 1.704]]}}, "structure_relaxed_by_dft": {"cubic_cell_side_angstrom": 10.815, "positions_angstrom": {"Hf": [[10.725, 6.726, 8.297], [7.696, 2.482, 4.729], [8.518, 1.463, 10.41], [7.613, 6.48, 9.147], [4.612, 5.088, 4.985], [0.178, 9.56, 10.759], [0.091, 3.612, 10.609], [10.617, 3.316, 3.52], [0.896, 5.749, 5.304], [2.771, 4.509, 7.864]], "O": [[4.688, 4.465, 7.014], [2.673, 2.398, 6.708], [10.04, 4.301, 1.621], [5.67, 7.023, 8.675], [5.737, 10.078, 1.961], [0.53, 5.581, 10.073], [4.115, 5.349, 3.031], [8.726, 4.29, 3.996], [8.022, 7.708, 5.377], [6.73, 2.474, 0.191], [5.314, 5.624, 0.423], [9.069, 9.773, 6.818], [7.862, 0.538, 5.413], [7.286, 0.529, 8.962], [6.079, 6.366, 4.212], [0.855, 5.106, 7.375], [9.453, 9.021, 1.194], [7.192, 5.704, 7.035], [10.604, 1.663, 7.276], [8.974, 7.784, 8.315], [3.755, 3.944, 9.535], [1.213, 3.11, 8.797], [1.269, 4.776, 3.445], [3.377, 8.344, 7.08], [6.587, 9.578, 7.241], [3.799, 3.321, 4.337], [0.132, 9.83, 4.637], [0.938, 7.85, 1.226], [6.687, 2.113, 3.142], [2.839, 5.567, 5.869], [7.672, 0.368, 1.086], [8.58, 6.164, 0.102], [9.502, 10.471, 9.677], [1.294, 10.581, 6.997], [9.656, 5.737, 5.943], [0.82, 10.303, 1.801], [9.423, 2.942, 9.387], [7.385, 8.586, 10.038], [0.196, 3.699, 5.43], [10.254, 1.807, 0.724], [4.55, 3.115, 1.307], [1.462, 2.138, 2.923], [6.738, 4.585, 9.209], [8.164, 9.564, 3.51], [5.66, 9.207, 4.734], [3.355, 8.041, 10.571], [0.705, 7.51, 6.624], [9.498, 6.9, 3.064], [6.519, 4.188, 5.28], [0.743, 8.159, 9.498], [1.838, 2.997, 0.622], [5.673, 2.51, 8.659], [2.767, 6.321, 8.855], [8.189, 3.081, 6.781], [1.262, 0.436, 10.089], [5.781, 2.049, 6.156], [4.467, 0.772, 3.754], [7.055, 7.545, 1.832], [3.449, 0.676, 1.359], [4.801, 9.7, 9.175], [1.206, 7.453, 4.182], [2.76, 9.527, 4.123], [4.416, 7.911, 2.46], [2.565, 5.464, 1.072], [9.625, 1.748, 4.289], [4.072, 0.104, 6.425], [7.019, 4.973, 2.19], [9.281, 5.288, 8.481], [3.43, 1.081, 8.824]], "Ta": [[4.084, 1.683, 5.41], [1.947, 6.779, 10.798], [5.545, 6.364, 2.2], [8.095, 9.584, 8.623], [1.679, 1.109, 1.23], [5.331, 3.836, 10.464], [8.704, 5.669, 1.865], [7.907, 5.803, 5.272], [4.116, 7.974, 8.784], [4.449, 9.576, 3.382], [1.722, 1.262, 8.189], [6.445, 3.76, 7.421], [7.671, 9.366, 1.742], [7.418, 9.471, 5.483]], "Zr": [[2.789, 3.898, 2.377], [10.083, 0.382, 5.815], [1.87, 8.941, 5.868], [5.257, 0.456, 8.109], [10.105, 3.692, 7.405], [0.041, 8.531, 3.021], [5.701, 1.358, 1.688]]}}, "run_times": ["melt and quench on the learned potential PET-MAD-S 1.6 (with VASP's single points, to correct its pressure), 6 runs (96 to 103 atoms): 4,029 to 6,722 s each on 4 vCPUs (AMD EPYC, Intel Xeon).", "r²SCAN+rVV10 relaxation in VASP, 6 runs (96 to 103 atoms): 445 to 1,530 s each on 16 vCPUs (AMD EPYC, Intel Xeon).", "r²SCAN response to a field in VASP, 4 runs (96 to 103 atoms): 1,024 to 2,155 s each on 16 vCPUs (AMD EPYC, Intel Xeon).", "r²SCAN+rVV10 force constants in VASP, 4 runs (96 to 103 atoms): 440 to 1,341 s each on 16 vCPUs (AMD EPYC, Intel Xeon).", "r²SCAN+rVV10 elastic constants in VASP, 6 runs (96 to 103 atoms): 1,054 to 2,080 s each on 16 vCPUs (AMD EPYC).", "HSE06 levels in VASP, 4 runs (96 to 103 atoms): 179 to 335 s each on 16 vCPUs (AMD EPYC, Intel Xeon).", "r²SCAN optical spectrum in VASP, 4 runs (96 to 103 atoms): 684 to 1,041 s each on 16 vCPUs (AMD EPYC, Intel Xeon)."]}